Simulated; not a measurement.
{"formula": "Rb2Ni(SO4)2·6H2O", "space_group": "P2_1/c", "property": "band gap", "method": {"name": "HSE06, without phonons or spin–orbit coupling", "program": "dft", "known_error": "In our tests on 44 magnetic insulators of 3d metals, HSE06 missed the measured gap, mostly an edge of absorption, by 0.7 eV on average, and was usually too wide."}, "notes": ["The least direct gap is taken within one spin.", "Excitations within a partly filled d shell can absorb light far below this gap.", "Coordinates of k are in the reciprocal axes of the conventional cell.", "The remaining notes are on the crystal's structure and ground state.", "r²SCAN+U can choose the wrong magnetic order, or give one to a crystal that really has none."], "caution": "The crystal's structure or ground state is in some doubt; see the notes after the results.", "values": {"band_gap_eV": 6.34, "gap_type": "between opposite spins", "valence_top_at": "zone-boundary point k = (0.5, 0, 0)", "conduction_bottom_at": "Γ", "least_direct_gap_eV": 6.53, "least_direct_gap_at": "Γ", "sizes_of_the_largest_moments_within_atomic_spheres_μB": {"Ni": 1.74}}, "structure": {"cell": {"a": 6.234, "b": 12.349, "c": 9.077, "beta": 105.95}, "sites": [["Rb", "4e", 0.3477, 0.1513, 0.633], ["Ni", "2a", 0, 0, 0], ["H", "4e", 0.009, 0.6856, 0.645], ["H", "4e", 0.0731, 0.596, 0.772], ["H", "4e", 0.0855, 0.1254, 0.244], ["H", "4e", 0.3159, 0.0922, 0.2129], ["H", "4e", 0.3202, 0.6423, 0.5262], ["H", "4e", 0.3389, 0.557, 0.4046], ["S", "4e", 0.2702, 0.6376, 0.0958], ["O", "4e", 0.0247, 0.1108, 0.8315], ["O", "4e", 0.0576, 0.6761, 0.1222], ["O", "4e", 0.16, 0.1125, 0.1636], ["O", "4e", 0.2252, 0.571, 0.9554], ["O", "4e", 0.2993, 0.5648, 0.5014], ["O", "4e", 0.3944, 0.5704, 0.2278], ["O", "4e", 0.4109, 0.732, 0.0827]], "relaxed_in": "r²SCAN+U (U = 2.4 eV on Ni)", "starting_structure": "a measured one from the Crystallography Open Database"}, "ground_state": {"method": "r²SCAN+U", "program": "dft", "energy_above_hull_meV_per_atom": 0, "band_gap_eV": 4.98, "magnetic_order": "ferromagnetic", "kind_of_order_is_decided_in_this_method": false}, "notes_on_the_results": {"notes": ["The valence top is in the majority spin, and the conduction bottom in the other.", "The remaining notes are on the crystal's structure and ground state.", "The magnetic order is undecided, since the lowest states are too close to rank with confidence."]}, "run_times": {"this_property": ["HSE06 single point with band energies (62 atoms, 12 k-points, bands at 8 k-points, spin-polarised): 99 s on 32 vCPUs (AMD EPYC)."]}}